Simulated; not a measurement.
{"formula": "Ca2Pd4CuSb3", "space_group": "P-4m2", "property": "optical response and colour of a metal", "method": {"name": "r²SCAN", "program": "dft", "known_error": "In our tests on 21 metals, its reflectance near 633 nm missed the measured one by 4 percentage points in the median, but by 19 to 28 in copper, TiN and AuAl₂, and in an earlier test by 38 in VN."}, "notes": ["The spectrum is that of independent particles, without local fields or spin–orbit coupling. The free electrons' damping isn't calculated, but taken as 0.1 eV. The transitions between bands are smeared by 0.1 eV, and their lifetimes, which would smooth peaks and dips, are left out.", "A reflectance is a flat surface's at normal incidence, and the colour is that of its mirror reflection in daylight. They and ε are means over polarisations. The film is free-standing and has that mean ε, and the sunlight is AM1.5G. The sphere is far smaller than the wavelength, and a value for a range is a mean over photon energy.", "The lowest plasmon is taken as the first energy at which ε₁ rises through zero with an ε₂ under 2, or under 5 if that zero is sharp. The strongest peak of energy loss can lie far higher. Over 8 eV ε₁ often grazes zero, so the plasmon can be many eV wide, and another zero could have counted. Its energy hasn't been tested against measurement."], "structure": {"cell": {"a": 4.441, "c": 10.717}, "sites": [["Ca", "2g", 0, 0.5, 0.2539], ["Pd", "1a", 0, 0, 0], ["Pd", "1b", 0.5, 0.5, 0], ["Pd", "2g", 0, 0.5, 0.6237], ["Cu", "1c", 0.5, 0.5, 0.5], ["Sb", "1d", 0, 0, 0.5], ["Sb", "2g", 0, 0.5, 0.8628]], "relaxed_in": "r²SCAN", "starting_structure": "a calculated one from the Alexandria database"}, "values": {"unscreened_plasma_energy_of_free_electrons_eV": 4.13, "least_unscreened_plasma_energy_over_polarisations_eV": 3.18, "polarisation_of_plasmon_and_onset": "across c", "lowest_plasmon_eV": 13.26, "interband_onset_eV": null, "reflectance_percent": {"450 nm": 45, "550 nm": 49, "633 nm": 52, "650 nm": 52}, "permittivity_at_633_nm": {"ε1": -4.3, "ε2": 11}, "interband_ε2": {"0.5 eV": 68, "0.75 eV": 32, "1 eV": 23, "1.25 eV": 18, "1.5 eV": 17, "2 eV": 10, "3 eV": 7.5, "5 eV": 6.1}, "plasmonic_quality_−ε1/ε2_at_633_nm": 0.4, "colour_CIELAB": {"L*": 76, "a*": 1, "b*": 6, "C*": 6}, "sunlight_absorbed_by_an_opaque_piece_percent": 42, "daylight_through_a_10_nm_film_percent": 43, "width_of_hyperbolic_range_eV": 0.0, "absorption_of_a_small_sphere_in_water_um2_per_um3": {"400 to 700 nm": 27, "700 to 1350 nm": 8.5}, "mean_interband_ε2_from_800_to_2500_nm": 28}, "ground_state": {"method": "r²SCAN", "program": "dft", "energy_above_hull_meV_per_atom": 51, "magnetic_order": "none"}, "notes_on_the_results": {"notes": ["The free electrons' plasma energy is 4.13 eV (4.5 across c and 3.2 along c). The plasmon is given for light polarised across c, where the crystal conducts best. That polarisation's ε₁ first rises through zero at 1.89 eV, but with an ε₂ of 9.5 that is too damped to count as a plasmon. The lowest zero that is sharp, or has little loss, is the plasmon at 13.26 eV. By axis, the lowest plasmons are: none under 8 eV (a zero at 1.89 eV is too damped) across c and 2.99 eV along c.", "For light polarised across c, the ε₂ of the transitions between bands is already over 1 at 0.3 eV, the lowest energy that is looked at, so no onset is given. A clear window, in which it stays under 1 just above the plasmon, is looked for only where the plasmon lies under 5 eV.", "At 633 nm, by axis, ε is 0.70 + 9.9i across c and −14 + 13i along c. Depending on the polarisation, it reflects 41% across c and 73% along c, a contrast of 33 points by the unrounded values.", "Between 0.5 and 5 eV, a small sphere of it in water absorbs with its most prominent peak at 2.77 eV, where its cross-section for each volume is 42 μm² per μm³ and ε is −2.9 + 3.4i for the polarisation that absorbs most. By 5 eV that cross-section has risen further, to 59. The sphere's plasmon needs ε₁ near −3.5 and a small ε₂.", "From 5.13 eV to 6.10 eV, ε₁ is negative for one polarisation and positive for another, and that is the widest of several such stretches. But to count as hyperbolic it has to be larger in size than ε₂ in both, and no such range is 0.05 eV wide. Within that stretch it comes nearest at 5.64 eV, where ε is 0.54 + 5.5i across c and −0.44 + 5.1i along c."]}, "run_times": {"this_property": ["r²SCAN single point with independent-particle optics (10 atoms, 294 k-points, 147-point k-mesh for the optics, 172 bands, k·p interpolation between the k-points): 1.9 min on 4 vCPUs (AMD EPYC)."]}}